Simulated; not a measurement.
{"formula": "SrV3O7", "space_group": "Pmmn", "property": "surface energy and band edges", "of": {"face": "(1 0 1)", "termination": "O (out of VO), with 2 O at 0.73 Å, Sr at 0.93 Å, V (out of VO) at 1.14 Å and 2 O at 1.80 Å beneath it as cut"}, "method": {"name": "r²SCAN+U (U = 1 eV on V) on a slab, with HSE06 for the band edges that are marked so", "program": "dft", "known_error": "Magnets with a gap are untested, and on ten faces of other crystals ionisation energies were on average 0.8 eV too low in r²SCAN and 0.4 eV off in HSE06, and up to 1.7 and 1.1 too low. No slab in those tests had a U."}, "notes": ["The slab was started in the crystal's magnetic order, and no other was tried at the face.", "The band edges are the crystal's own, and leave out the face's states in the gap.", "The moments are sizes, for each element's outermost atoms, however deep those lie. Each is within a sphere whose radius is about 0.4 of its atom's shortest bond, so a change in that bond at the face changes the value by that alone.", "The cut isn't flat, but goes round some atoms.", "The cut breaks 7.6 Sr–O (2.59 to 2.97 Å) and 5.1 V–O (1.97 Å) bonds per nm², for the two new faces together.", "The slab is bare and stoichiometric. A learned potential (PET-OMat) chose its cut and starting positions, from which r²SCAN+U relaxed it, with its middle held. A reconstruction may have been missed.", "The remaining notes are on the crystal's structure and ground state.", "r²SCAN+U can choose the wrong magnetic order, or give one to a crystal that really has none.", "A U can give moments to a compound with one d electron that really has none, as it does the metal SrVO₃, and VO₂, whose ions really pair."], "caution": "Some of these results are doubtful; see the notes after them.", "values": {"surface_energy_J_per_m2": 0.74, "ionisation_energy_eV": 5.4, "electron_affinity_eV": 3.22, "ionisation_energy_hse06_eV": 6.45, "electron_affinity_hse06_eV": 2.72, "gap_at_face_eV": 1.73, "filled_surface_states_above_valence_top_eV": 0.29, "empty_surface_states_below_conduction_bottom_eV": 0.16, "tensile_surface_stress_averaged_over_directions_N_per_m": 0.4, "outer_atoms_move_out_from_slab_middle_A": {"O": -0.33}, "moment_within_spheres_of_topmost_atoms_μB": {"V": 0.7}, "their_moment_within_spheres_in_the_crystal_μB": {"V": 0.71}}, "structure": {"origin_choice": 2, "cell": {"a": 5.271, "b": 10.495, "c": 5.4}, "sites": [["Sr", "2a", 0.25, 0.25, 0.1446], ["V", "2b", 0.25, 0.75, 0.4094], ["V", "4e", 0.25, 0.0167, 0.622], ["O", "2b", 0.25, 0.75, 0.1084], ["O", "4e", 0.25, 0.049, 0.9143], ["O", "8g", 0.0132, 0.6205, 0.5385]], "relaxed_in": "r²SCAN+U (U = 1 eV on V)", "starting_structure": "a measured one from the Crystallography Open Database", "slab": {"atoms": 110, "thickness_A": 18.9, "surface_cell": {"a": 7.55, "b": 10.49, "gamma": 90.0}}}, "ground_state": {"method": "r²SCAN+U", "program": "dft", "energy_above_hull_meV_per_atom": 10, "magnetic_order": "antiferromagnetic"}, "notes_on_the_results": {"notes": ["In HSE06 the crystal and the slab may have their open shells in different states, so its band edges are less sure.", "In the slab's middle, the orbitals that have a U started from the crystal's own filling. Near its faces they went on from a thinner slab's, which had started from that too. The free atoms were slightly shaken. Some or all of the outer V ions ended in another filling than the crystal's. The outer ions' other fillings weren't searched, and one may lie lower."]}, "run_times": {"this_property": ["The learned potential PET-OMat, first guess at the structure, which DFT may not use (22 atoms): 19 s on 4 vCPUs (AMD EPYC).", "The learned potential PET-OMat, screening and relaxations of candidate slabs, 3 runs (at most 96 atoms): from 2.4 min (1 face) to 7.8 min (12 faces) on 16 vCPUs (Intel Xeon), summing to 13 min.", "r²SCAN+U relaxation in a fixed cell, 8 runs (spin-polarised): from 1.8 min (22 atoms, 40 k-points, 5 steps) to 57 min (110 atoms, 6 k-points, cell with vacuum, 6 steps) on 16 vCPUs (AMD EPYC), summing to 2.4 h.", "r²SCAN+U relaxation in a fixed cell (110 atoms, 8 k-points, spin-polarised, cell with vacuum, 7 steps): 31 min on 32 vCPUs (AMD EPYC).", "r²SCAN+U single point, 3 runs (22 atoms, spin-polarised): from 71 s (40 k-points) to 86 s (42 k-points) on 4 vCPUs (AMD EPYC), summing to 3.9 min.", "r²SCAN+U single point, 8 runs (spin-polarised, cell with vacuum): from 74 s (44 atoms, 6 k-points) to 22 min (110 atoms, 6 k-points) on 16 vCPUs (AMD EPYC), summing to 42 min.", "r²SCAN+U single point (110 atoms, 8 k-points, spin-polarised, cell with vacuum): 5.3 min on 32 vCPUs (AMD EPYC).", "r²SCAN+U single point with band energies, 2 runs (8 k-points, bands at 22 k-points, spin-polarised, cell with vacuum): 6.6 min (66 atoms) and 33 min (110 atoms) on 32 vCPUs.", "r²SCAN+U single point with band energies (22 atoms, 24 k-points, bands at 1 k-point, spin-polarised): 55 s on 4 vCPUs (AMD EPYC).", "r²SCAN+U single point with band energies (110 atoms, 6 k-points, bands at 17 k-points, spin-polarised, cell with vacuum): 50 min on 16 vCPUs (AMD EPYC).", "HSE06 single point, 2 runs (spin-polarised): 98 s (22 atoms, 24 k-points) and 59 min (44 atoms, 6 k-points, cell with vacuum) on 16 vCPUs (AMD EPYC).", "HSE06 single point (66 atoms, 4 k-points, spin-polarised, cell with vacuum): 77 min on 32 vCPUs (AMD EPYC).", "HSE06 single point, unfinished (66 atoms, 6 k-points, spin-polarised, cell with vacuum): 6.7 h on 16 vCPUs (Intel Xeon).", "Together these used 271 vCPU-hours.", "These runs were for 3 cuts of its faces together."]}}